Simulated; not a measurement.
{"formula": "LaFe4Sb12", "space_group": "Im-3", "property": "a calculation that gave no result", "of": "relaxed structure and ground state", "method": {"name": "LAK", "program": "VASP 6.6.1", "in_general": "The crystal is relaxed with density functional theory in VASP, a plane-wave PAW code, using LAK, a meta-GGA functional, with spin. DFT starts from a learned potential's guess (PET-MAD or PET-OMat) where that lies near the starting structure, and from the starting structure too where the guess goes far. A few collinear magnetic orders are tried wherever a moment survives, and the relaxation keeps the starting symmetry unless such an order lowers it. All this is at 0 K, for perfectly ordered crystals, without zero-point energy, spin–orbit coupling, a Hubbard U or long-range dispersion forces. VASP gives the energies, forces and stresses, and our own optimiser moves the atoms and the cell, with the stress corrected for the finite cutoff."}, "notes": ["Its times may leave out other runs that it had begun."], "structure": {"relaxed_in": null, "starting_structure": "a calculated one from the Materials Project", "before_relaxation": {"space_group": "Im-3", "cell": {"a": 9.139}, "sites": [["La", "2a", 0, 0, 0], ["Fe", "8c", 0.25, 0.25, 0.25], ["Sb", "24g", 0, 0.1626, 0.3357]]}}, "notes_on_the_results": {"notes": ["It was stopped before it finished."]}, "run_times": {"this_calculation": ["VASP, LAK single point, 3 runs (17 atoms, light settings): from 12 min (3×3×3 k-mesh, spin-polarised) to 39 min (4×4×4 k-mesh, spin-polarised) on 4 vCPUs, summing to 74 min.", "VASP, LAK single point, 11 runs (spin-polarised): from 21 min (17 atoms, 4×4×4 k-mesh, light settings) to 3.0 h (34 atoms, 54 k-points) on 16 vCPUs, summing to 12 h.", "The learned potential PET-OMat, finite-difference Hessian to precondition DFT's relaxation, 5 runs: from 9 s (34 atoms) to 10 s (17 atoms) on 4 vCPUs (AMD EPYC), summing to 47 s.", "VASP, LAK relaxation, 3 runs (17 atoms, spin-polarised): from 87 min (4×4×4 k-mesh, 5 steps) to 92 min (4×4×4 k-mesh, 4 steps) on 16 vCPUs, summing to 4.5 h.", "VASP, LAK relaxation, 2 runs (34 atoms, spin-polarised): 3.0 h (3×3×3 k-mesh, 6 steps) and 3.3 h (32 k-points, 5 steps) on 32 vCPUs (AMD EPYC).", "VASP, LAK single point, unfinished, 2 runs (34 atoms, spin-polarised): 6.0 h (32 k-points, light settings) and 6.0 h (54 k-points) on 16 vCPUs.", "Together these used 670 vCPU-hours."]}}